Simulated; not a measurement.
{"formula": "YbPdSn", "space_group": "P-62m", "property": "relaxed structure and formation energy", "method": {"name": "r²SCAN", "program": "our DFT code", "known_error": "On alloys and other crystals with few anions or none in our tests, it missed measured formation enthalpies by 0.05 eV per atom and volumes by 1.5% on average."}, "notes": ["The values with spin–orbit coupling rest on a further run, with no atom moved. All the others leave it out. In our tests on six compounds, our DFT code and VASP differed by 0.01 eV per atom on average in the coupling's effect on the formation energy.", "The hull is built from a list of measured and predicted phases of these elements, in the same method. Most of those were relaxed by a learned potential and then loosely by DFT, which in a few left the potential's cell as it was.", "In our tests the cohesive energies of 22 transition metals missed by 0.4 eV per atom on average, and a compound carries its elements' errors in proportion.", "The states at the Fermi level are averaged over about 0.1 eV.", "A label such as Pd1 counts that element's sites, in the structure's order.", "The formation energy is relative to fcc Yb, fcc Pd (ferromagnetic in r²SCAN, unlike the real metal; the moments lower that metal by about 10 meV per Pd atom) and grey Sn.", "A real form can lie above another if it is made at high pressure or temperature. DFT can also misrank two forms, as r²SCAN puts rutile above anatase, and hcp Co above bcc.", "r²SCAN binds trivalent Yb too weakly, by about 0.6 eV for each Yb atom beyond its usual error, and divalent YbCl₂ by 0.4, in our tests against measurement. It also puts Yb's filled 4f levels too high, which narrows the gap of a compound of divalent Yb or closes it. r²SCAN puts grey tin, the reference for Sn, about 0.1 eV per atom too far below white tin, the metal (against the real difference in Mehl et al., arXiv:2010.07168). So a metal's formation energy can be about 0.1 eV too high for each Sn atom, as our fit to measured intermetallics also finds, with a wide scatter. That changes its energy above the hull only where elemental Sn is a competing phase."], "caution": "Some of these results are doubtful; see the notes after them.", "structure": {"cell": {"a": 7.631, "c": 3.859}, "sites": [["Yb", "3f", 0.4035, 0, 0], ["Pd", "1a", 0, 0, 0], ["Pd", "2d", "1/3", "2/3", 0.5], ["Sn", "3g", 0.7359, 0, 0.5]], "relaxed_in": "r²SCAN", "before_relaxation": {"source": "a calculated one from the Materials Project", "space_group": "P-62m", "cell": {"a": 7.792, "c": 3.767}, "sites": [["Yb", "3f", 0.4011, 0, 0], ["Pd", "1a", 0, 0, 0], ["Pd", "2d", "1/3", "2/3", 0.5], ["Sn", "3g", 0.7306, 0, 0.5]]}}, "values": {"formation_energy_eV_per_atom": -0.875, "energy_above_hull_meV_per_atom": 19, "cohesive_energy_eV_per_atom": 4.0, "band_gap_eV": 0.0, "states_at_fermi_level_per_eV_per_atom": 1.07, "unenhanced_sommerfeld_coefficient_mJ_per_K2_per_mol_of_atoms": 2.53, "density_g_per_cm3": 10.19, "volume_Å3_per_atom": 21.62, "magnetic_order": "none", "formation_energy_with_spin_orbit_eV_per_atom": -0.891, "band_gap_with_spin_orbit_eV": 0.0, "states_at_fermi_level_with_spin_orbit_per_eV_per_atom": 2.15, "dimensions_of_bonding": 3, "is_polar": false, "nearest_neighbours_Å": {"Pd–Sn": 2.79, "Yb–Pd": 3.02}, "neighbours": {"Yb": "5 Pd (4 at 3.02 and 1 at 3.08 Å) and 6 Sn (2 at 3.19 and 4 at 3.33 Å)", "Pd1": "6 Sn at 2.79 Å and 3 Yb at 3.08 Å", "Pd2": "3 Sn at 2.84 Å and 6 Yb at 3.02 Å", "Sn": "4 Pd (2 at 2.79 and 2 at 2.84 Å) and 6 Yb (2 at 3.19 and 4 at 3.33 Å)"}, "shortest_distances_of_other_pairs_Å": {"Sn–Sn": 3.49, "Yb–Yb": 3.86, "Pd–Pd": 3.86}, "lowest_mixture_of_other_formulas": [{"formula": "Yb3Pd4Sn4", "space_group": "Immm", "share_of_atoms": 0.611, "formation_energy_eV_per_atom": -0.777, "structure_is_by_analogy": true}, {"formula": "Yb3Pd2Sn2", "space_group": "Pbcm", "share_of_atoms": 0.389, "formation_energy_eV_per_atom": -0.879, "structure_is_from": "the Materials Project"}], "energy_above_that_mixture_meV_per_atom": -59}, "notes_on_the_results": {"notes": ["DFT reaches this structure both by itself and after a learned potential has taken the relaxation's first steps. No distortion of lower symmetry was looked for, except any that an order of spins or orbitals brings, so the crystal may be unstable against one.", "The crystal lies 19 meV per atom above another structure of this formula, one from the Materials Project in space group Pnma. That structure has a formation energy of −0.894 eV per atom and 22.0 Å³ per atom, and is listed with 12 atoms in its primitive cell. On its own mesh of k-points, that structure's gap is zero in r²SCAN. The Materials Project or the COD lists a sample in that space group.", "The relaxed crystal is itself among the listed phases, one from the Materials Project, and the Materials Project or the COD lists a sample in its space group.", "No lower state came from starting with parallel or opposed spins. The first, coarse run had moments, which died in the relaxation.", "Spin–orbit coupling's change in the states at the Fermi level is so large that it may come from a sharp peak in the density of states, and is then unreliable."]}, "run_times": {"relaxation_and_ground_state": ["Our DFT code, r²SCAN single point, 22 runs (9 atoms): from 20 s (225 k-points, light settings) to 9.2 min (225 k-points, spin-polarised, light settings) on 4 vCPUs (AMD EPYC), summing to 44 min.", "Our DFT code, r²SCAN single point, 14 runs (spin-polarised): from 46 s (18 atoms, 5×5×5 k-mesh, light settings) to 11 min (18 atoms, 180 k-points, light settings) on 16 vCPUs (AMD EPYC), summing to 53 min.", "Our DFT code, r²SCAN single point, 2 runs (18 atoms, 312 k-points, spin-polarised): 19 to 21 min each on 32 vCPUs (AMD EPYC).", "Our DFT code, r²SCAN relaxation, 8 runs (9 atoms): from 2.0 min (588 k-points, 9 steps) to 5.5 min (624 k-points, spin-polarised, 5 steps) on 16 vCPUs (AMD EPYC), summing to 28 min.", "Our DFT code, r²SCAN relaxation (9 atoms, 112 k-points, spin-polarised, 5 steps): 5.0 min on 4 vCPUs (AMD EPYC).", "Our DFT code, r²SCAN relaxation (18 atoms, 312 k-points, spin-polarised, 5 steps): 59 min on 32 vCPUs (AMD EPYC).", "Our DFT code, r²SCAN single point, with its SCF unconverged, 3 runs (spin-polarised): from 4.8 min (9 atoms, 624 k-points) to 8.8 min (18 atoms, 312 k-points) on 16 vCPUs (AMD EPYC), summing to 22 min.", "Our DFT code, r²SCAN relaxation, with its SCF unconverged (18 atoms, 312 k-points, spin-polarised): 10 min on 16 vCPUs (AMD EPYC).", "Our DFT code, r²SCAN single point with band energies (9 atoms, 250 k-points, bands at 128 k-points): 26 s on 16 vCPUs (AMD EPYC).", "Our DFT code, r²SCAN single point with density of states (9 atoms, 128 k-points, 1,024-point k-mesh for the density of states): 40 s on 4 vCPUs (AMD EPYC).", "Our DFT code, r²SCAN+SOC single point with density of states (9 atoms, 128 k-points, 1,024-point k-mesh for the density of states): 2.0 min on 16 vCPUs (AMD EPYC).", "Together these used 87 vCPU-hours."]}}